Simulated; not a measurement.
{"material": "Al₀.₇₅Ga₀.₂₅N/Al₀.₃₇₅Ga₀.₆₂₅N on AlN(0001)", "family": "junctions of wurtzite nitrides and oxides", "design": {"substrate": "AlN", "face": "0001", "first": "Al0.75Ga0.25N", "second": "Al0.375Ga0.625N"}, "junction": "Al₀.₇₅Ga₀.₂₅N/Al₀.₃₇₅Ga₀.₆₂₅N on AlN(0001)", "substrate": "AlN", "face": "0001", "method": "VASP. Each layer is strained to the substrate's lattice and relaxed in r²SCAN+rVV10. Its band edges are HSE06's, plus the shift that spin–orbit coupling gives the valence edge in r²SCAN. A superlattice of the two, relaxed in r²SCAN, lines them up. An alloy's conduction edge is the centre of its lowest unfolded valley.", "check_against_measurements": {"summary": "Against ten measured wurtzite junctions, all with GaN or ZnO as one side, changes in the barrier for holes were worse than predicting none. That comes from ScAlN on GaN, which missed a second-hand value (Jin et al., 2020, as quoted by Lonergan et al., 2026) by 0.79 eV. Our DFT code gives the same barrier within 0.01, and the cause is unchecked. Scandium was left out of these rules after that was seen. The other nine missed by 0.07 on average, where their measured barriers average only 0.11 and none is over 0.25, so they miss the bar too. Of four barriers for electrons, two came out at about half the measured value, and one at over twice it. Larger barriers are unchecked, and the gaps weren't scored.", "properties": {"barrier for electrons": {"bar": "missed, with only four measured junctions against the six needed, which were 0.18 eV off on barriers that average 0.33", "least_change_taken_as_resolved": "0.35 eV"}, "barrier for holes": {"bar": "missed, with an error in a change of 0.25 eV, or 0.09 without one junction with scandium, where predicting no change has 0.17 and the bar is half of that", "least_change_taken_as_resolved": "0.35 eV"}}, "failed": {"barrier for holes, counting one junction with scandium, which was then left out of the family": "an error in a change of 0.25 eV, against a bar of 0.09 and 0.17 for predicting no change"}}, "limits": "The atoms are at rest and the interfaces abrupt. Each layer is taken as coherent and uniform, whether or not it could be grown so. This method's gaps are mostly too small, by up to about 0.3 eV in cubic III–V compounds, 0.5 in cubic II–VI ones and 0.9 in ZnO, so it can close a narrow gap that is really open. On this polar face the layers' polarisation gives them fields. The barriers are the steps at the interfaces, without those. An alloy's small cell can split its top valence bands without any strain, which lifts its valence edge. The small cell also mixes the valleys, so the conduction edge can lie 0.3 eV above the cell's lowest level, and is then uncertain by about 0.1. The line-up is the mean over two cuts of the alloy's cell, of which the first is shown.", "definition": "A barrier is the step in energy that a carrier meets in passing from the first layer into the second, as the mean of the superlattice's two interfaces. For electrons it is the second layer's conduction edge less the first's, and for holes the first layer's valence edge less the second's.", "barriers_eV": {"HSE06": {"electrons": -0.513, "holes": -0.399}, "HSE06 with spin–orbit coupling": {"electrons": -0.513, "holes": -0.397}}, "alignment_as_calculated": "of type I, with both carriers in the second layer", "fields_along_0001_in_the_superlattices_layers_MV_per_cm": [2.4, -2.1], "first_layer": {"material": "Al0.75Ga0.25N", "cell": "one special quasirandom structure of 32 atoms", "unstrained_a_by_Vegards_law_A": 3.122, "mean_strain_in_plane_percent": -0.64, "strain_along_growth_axis_percent": 0.47, "mean_tensile_stress_in_plane_GPa": -2.9, "mean_bond_lengths_A": {"Al–N": 1.885, "Ga–N": 1.936}, "band_gap_eV": {"HSE06": 5.045, "HSE06 with spin–orbit coupling": 5.042}, "HSE06_valleys_above_conduction_edge_eV": {"Γ": [0.0], "U": [1.04, 1.05, 1.03], "K": [1.27], "M": [1.9, 1.92, 1.9]}, "r2SCAN_splitting_of_top_two_valence_bands_by_strain_and_the_cells_low_symmetry_eV": 0.013, "structure_before_relaxing": {"cell_A": [[6.204, 0.0, 0.0], [-3.102, 5.373, 0.0], [0.0, 0.0, 10.085]], "symbols": ["Al", "N", "Al", "N", "Al", "N", "Ga", "N", "Al", "N", "Ga", "N", "Al", "N", "Al", "N", "Al", "N", "Al", "N", "Al", "N", "Ga", "N", "Al", "N", "Al", "N", "Ga", "N", "Al", "N"], "positions_A": [[-0.0, 1.791, 1.261], [-0.0, 1.791, 3.152], [1.551, 0.895, 3.782], [1.551, 0.895, 0.63], [-0.0, 1.791, 6.303], [-0.0, 1.791, 8.194], [1.551, 0.895, 8.824], [1.551, 0.895, 5.673], [-1.551, 4.477, 1.261], [-1.551, 4.477, 3.152], [-0.0, 3.582, 3.782], [-0.0, 3.582, 0.63], [-1.551, 4.477, 6.303], [-1.551, 4.477, 8.194], [-0.0, 3.582, 8.824], [-0.0, 3.582, 5.673], [3.102, 1.791, 1.261], [3.102, 1.791, 3.152], [4.653, 0.895, 3.782], [4.653, 0.895, 0.63], [3.102, 1.791, 6.303], [3.102, 1.791, 8.194], [4.653, 0.895, 8.824], [4.653, 0.895, 5.673], [1.551, 4.477, 1.261], [1.551, 4.477, 3.152], [3.102, 3.582, 3.782], [3.102, 3.582, 0.63], [1.551, 4.477, 6.303], [1.551, 4.477, 8.194], [3.102, 3.582, 8.824], [3.102, 3.582, 5.673]]}, "structure_after_relaxing": {"cell_A": [[6.204, 0.0, 0.0], [-3.102, 5.373, 0.0], [0.0, 0.0, 10.094]], "symbols": ["Al", "N", "Al", "N", "Al", "N", "Ga", "N", "Al", "N", "Ga", "N", "Al", "N", "Al", "N", "Al", "N", "Al", "N", "Al", "N", "Ga", "N", "Al", "N", "Al", "N", "Ga", "N", "Al", "N"], "positions_A": [[0.001, 1.794, 1.264], [0.003, 1.752, 3.15], [1.551, 0.893, 3.774], [1.554, 0.898, 0.689], [0.001, 1.785, 6.287], [-0.001, 1.828, 8.176], [1.553, 0.898, 8.829], [1.551, 0.891, 5.681], [-1.554, 4.474, 1.252], [-1.586, 4.497, 3.14], [-0.002, 3.583, 3.773], [-0.003, 3.579, 0.644], [-1.557, 4.478, 6.299], [-1.554, 4.439, 8.198], [-0.007, 3.58, 8.833], [-0.033, 3.565, 5.714], [3.1, 1.797, 1.276], [3.099, 1.792, 3.172], [4.653, 0.896, 3.762], [4.65, 0.9, 0.701], [3.102, 1.793, 6.272], [3.102, 1.832, 8.163], [4.65, 0.906, 8.843], [4.654, 0.93, 5.659], [1.553, 4.471, 1.249], [1.585, 4.493, 3.144], [3.104, 3.582, 3.765], [3.105, 3.576, 0.64], [1.559, 4.478, 6.307], [1.553, 4.441, 8.259], [3.108, 3.578, 8.835], [3.137, 3.566, 5.654]]}}, "second_layer": {"material": "Al0.375Ga0.625N", "cell": "one special quasirandom structure of 32 atoms", "unstrained_a_by_Vegards_law_A": 3.152, "mean_strain_in_plane_percent": -1.59, "strain_along_growth_axis_percent": 0.94, "mean_tensile_stress_in_plane_GPa": -7.6, "mean_bond_lengths_A": {"Al–N": 1.88, "Ga–N": 1.929}, "band_gap_eV": {"HSE06": 4.134, "HSE06 with spin–orbit coupling": 4.133}, "HSE06_valleys_above_conduction_edge_eV": {"Γ": [0.0], "U": [1.5, 1.5, 1.51], "K": [1.95], "M": [2.58, 2.58, 2.59]}, "r2SCAN_splitting_of_top_two_valence_bands_by_strain_and_the_cells_low_symmetry_eV": 0.017, "structure_before_relaxing": {"cell_A": [[6.204, 0.0, 0.0], [-3.102, 5.373, 0.0], [0.0, 0.0, 10.302]], "symbols": ["Al", "N", "Ga", "N", "Ga", "N", "Al", "N", "Ga", "N", "Al", "N", "Ga", "N", "Ga", "N", "Ga", "N", "Ga", "N", "Ga", "N", "Al", "N", "Ga", "N", "Ga", "N", "Al", "N", "Al", "N"], "positions_A": [[-0.0, 1.791, 1.288], [-0.0, 1.791, 3.219], [1.551, 0.895, 3.863], [1.551, 0.895, 0.644], [-0.0, 1.791, 6.439], [-0.0, 1.791, 8.371], [1.551, 0.895, 9.015], [1.551, 0.895, 5.795], [-1.551, 4.477, 1.288], [-1.551, 4.477, 3.219], [-0.0, 3.582, 3.863], [-0.0, 3.582, 0.644], [-1.551, 4.477, 6.439], [-1.551, 4.477, 8.371], [-0.0, 3.582, 9.015], [-0.0, 3.582, 5.795], [3.102, 1.791, 1.288], [3.102, 1.791, 3.219], [4.653, 0.895, 3.863], [4.653, 0.895, 0.644], [3.102, 1.791, 6.439], [3.102, 1.791, 8.371], [4.653, 0.895, 9.015], [4.653, 0.895, 5.795], [1.551, 4.477, 1.288], [1.551, 4.477, 3.219], [3.102, 3.582, 3.863], [3.102, 3.582, 0.644], [1.551, 4.477, 6.439], [1.551, 4.477, 8.371], [3.102, 3.582, 9.015], [3.102, 3.582, 5.795]]}, "structure_after_relaxing": {"cell_A": [[6.204, 0.0, 0.0], [-3.102, 5.373, 0.0], [0.0, 0.0, 10.3]], "symbols": ["Al", "N", "Ga", "N", "Ga", "N", "Al", "N", "Ga", "N", "Al", "N", "Ga", "N", "Ga", "N", "Ga", "N", "Ga", "N", "Ga", "N", "Al", "N", "Ga", "N", "Ga", "N", "Al", "N", "Al", "N"], "positions_A": [[-0.002, 1.787, 1.276], [-0.003, 1.83, 3.174], [1.545, 0.9, 3.856], [1.513, 0.913, 0.612], [-0.001, 1.796, 6.455], [0.001, 1.753, 8.398], [1.548, 0.896, 9.023], [1.553, 0.899, 5.792], [-1.556, 4.478, 1.284], [-1.52, 4.456, 3.233], [0.002, 3.575, 3.859], [0.002, 3.544, 0.656], [-1.544, 4.475, 6.453], [-1.58, 4.498, 8.402], [0.006, 3.583, 9.019], [0.035, 3.598, 5.761], [3.104, 1.792, 1.258], [3.105, 1.794, 3.199], [4.658, 0.897, 3.867], [4.69, 0.911, 0.602], [3.104, 1.788, 6.479], [3.101, 1.787, 8.437], [4.657, 0.889, 9.01], [4.652, 0.859, 5.815], [1.554, 4.48, 1.285], [1.519, 4.459, 3.228], [3.099, 3.582, 3.881], [3.099, 3.588, 0.578], [1.545, 4.476, 6.447], [1.58, 4.498, 8.344], [3.096, 3.587, 8.996], [3.069, 3.597, 5.827]]}}, "superlattice_before_relaxing": {"cell_A": [[6.204, 0.0, 0.0], [-3.102, 5.373, 0.0], [0.0, 0.0, 30.591]], "symbols": ["Al", "N", "Al", "N", "Al", "N", "Ga", "N", "Al", "N", "Ga", "N", "Al", "N", "Al", "N", "Al", "N", "Al", "N", "Al", "N", "Ga", "N", "Al", "N", "Al", "N", "Ga", "N", "Al", "N", "Al", "N", "Al", "N", "Al", "N", "Ga", "N", "Al", "N", "Al", "N", "Al", "N", "Al", "N", "Al", "N", "Ga", "N", "Ga", "N", "Al", "N", "Ga", "N", "Al", "N", "Ga", "N", "Ga", "N", "Ga", "N", "Ga", "N", "Ga", "N", "Al", "N", "Ga", "N", "Ga", "N", "Al", "N", "Al", "N", "Al", "N", "Ga", "N", "Ga", "N", "Al", "N", "Ga", "N", "Ga", "N", "Ga", "N", "Ga", "N"], "positions_A": [[0.001, 1.794, 1.264], [0.003, 1.752, 3.15], [1.551, 0.893, 3.774], [1.554, 0.898, 0.689], [0.001, 1.785, 6.287], [-0.001, 1.828, 8.176], [1.553, 0.898, 8.829], [1.551, 0.891, 5.681], [-1.554, 4.474, 1.252], [-1.586, 4.497, 3.14], [-0.002, 3.583, 3.773], [-0.003, 3.579, 0.644], [-1.557, 4.478, 6.299], [-1.554, 4.439, 8.198], [-0.007, 3.58, 8.833], [-0.033, 3.565, 5.714], [3.1, 1.797, 1.276], [3.099, 1.792, 3.172], [4.653, 0.896, 3.762], [4.65, 0.9, 0.701], [3.102, 1.793, 6.272], [3.102, 1.832, 8.163], [4.65, 0.906, 8.843], [4.654, 0.93, 5.659], [1.553, 4.471, 1.249], [1.585, 4.493, 3.144], [3.104, 3.582, 3.765], [3.105, 3.576, 0.64], [1.559, 4.478, 6.307], [1.553, 4.441, 8.259], [3.108, 3.578, 8.835], [3.137, 3.566, 5.654], [0.001, 1.794, 11.358], [0.003, 1.752, 13.244], [1.551, 0.893, 13.867], [1.554, 0.898, 10.783], [-1.554, 4.474, 11.345], [-1.586, 4.497, 13.233], [-0.002, 3.583, 13.866], [-0.003, 3.579, 10.738], [3.1, 1.797, 11.369], [3.099, 1.792, 13.266], [4.653, 0.896, 13.856], [4.65, 0.9, 10.794], [1.553, 4.471, 11.342], [1.585, 4.493, 13.237], [3.104, 3.582, 13.859], [3.105, 3.576, 10.734], [-0.002, 1.787, 16.416], [-0.003, 1.83, 18.314], [1.545, 0.9, 18.996], [1.513, 0.913, 15.753], [-0.001, 1.796, 21.595], [0.001, 1.753, 23.538], [1.548, 0.896, 24.163], [1.553, 0.899, 20.933], [-1.556, 4.478, 16.424], [-1.52, 4.456, 18.374], [0.002, 3.575, 18.999], [0.002, 3.544, 15.796], [-1.544, 4.475, 21.593], [-1.58, 4.498, 23.543], [0.006, 3.583, 24.159], [0.035, 3.598, 20.902], [3.104, 1.792, 16.398], [3.105, 1.794, 18.339], [4.658, 0.897, 19.008], [4.69, 0.911, 15.742], [3.104, 1.788, 21.62], [3.101, 1.787, 23.577], [4.657, 0.889, 24.15], [4.652, 0.859, 20.955], [1.554, 4.48, 16.426], [1.519, 4.459, 18.368], [3.099, 3.582, 19.022], [3.099, 3.588, 15.719], [1.545, 4.476, 21.587], [1.58, 4.498, 23.484], [3.096, 3.587, 24.137], [3.069, 3.597, 20.967], [-0.002, 1.787, 26.716], [-0.003, 1.83, 28.614], [1.545, 0.9, 29.296], [1.513, 0.913, 26.053], [-1.556, 4.478, 26.725], [-1.52, 4.456, 28.674], [0.002, 3.575, 29.3], [0.002, 3.544, 26.097], [3.104, 1.792, 26.699], [3.105, 1.794, 28.64], [4.658, 0.897, 29.308], [4.69, 0.911, 26.043], [1.554, 4.48, 26.726], [1.519, 4.459, 28.668], [3.099, 3.582, 29.322], [3.099, 3.588, 26.019]]}, "superlattice_after_relaxing": {"cell_A": [[6.204, 0.0, 0.0], [-3.102, 5.373, 0.0], [0.0, 0.0, 30.591]], "symbols": ["Al", "N", "Al", "N", "Al", "N", "Ga", "N", "Al", "N", "Ga", "N", "Al", "N", "Al", "N", "Al", "N", "Al", "N", "Al", "N", "Ga", "N", "Al", "N", "Al", "N", "Ga", "N", "Al", "N", "Al", "N", "Al", "N", "Al", "N", "Ga", "N", "Al", "N", "Al", "N", "Al", "N", "Al", "N", "Al", "N", "Ga", "N", "Ga", "N", "Al", "N", "Ga", "N", "Al", "N", "Ga", "N", "Ga", "N", "Ga", "N", "Ga", "N", "Ga", "N", "Al", "N", "Ga", "N", "Ga", "N", "Al", "N", "Al", "N", "Al", "N", "Ga", "N", "Ga", "N", "Al", "N", "Ga", "N", "Ga", "N", "Ga", "N", "Ga", "N"], "positions_A": [[0.0, 1.792, 1.255], [0.001, 1.752, 3.139], [1.55, 0.893, 3.77], [1.551, 0.899, 0.67], [0.001, 1.785, 6.284], [-0.001, 1.828, 8.169], [1.553, 0.898, 8.827], [1.55, 0.891, 5.673], [-1.548, 4.477, 1.246], [-1.583, 4.498, 3.131], [-0.004, 3.582, 3.772], [-0.001, 3.577, 0.622], [-1.558, 4.478, 6.295], [-1.555, 4.439, 8.191], [-0.008, 3.579, 8.828], [-0.034, 3.564, 5.709], [3.1, 1.788, 1.271], [3.099, 1.788, 3.164], [4.652, 0.896, 3.762], [4.651, 0.898, 0.676], [3.101, 1.793, 6.267], [3.101, 1.833, 8.155], [4.649, 0.905, 8.839], [4.654, 0.931, 5.653], [1.546, 4.475, 1.251], [1.581, 4.495, 3.14], [3.104, 3.581, 3.755], [3.101, 3.577, 0.681], [1.559, 4.477, 6.304], [1.553, 4.44, 8.252], [3.108, 3.577, 8.832], [3.137, 3.565, 5.643], [0.0, 1.794, 11.352], [0.001, 1.754, 13.23], [1.547, 0.895, 13.858], [1.554, 0.897, 10.777], [-1.553, 4.473, 11.344], [-1.583, 4.496, 13.23], [0.0, 3.58, 13.867], [-0.004, 3.58, 10.729], [3.101, 1.796, 11.368], [3.101, 1.791, 13.262], [4.657, 0.895, 13.853], [4.649, 0.9, 10.785], [1.552, 4.472, 11.338], [1.583, 4.495, 13.227], [3.102, 3.584, 13.85], [3.105, 3.576, 10.728], [-0.001, 1.786, 16.417], [-0.002, 1.83, 18.32], [1.546, 0.901, 19.0], [1.514, 0.913, 15.754], [-0.0, 1.796, 21.6], [0.001, 1.754, 23.547], [1.548, 0.897, 24.165], [1.553, 0.899, 20.941], [-1.554, 4.48, 16.432], [-1.519, 4.456, 18.384], [0.004, 3.575, 19.002], [-0.0, 3.544, 15.806], [-1.543, 4.475, 21.598], [-1.579, 4.498, 23.552], [0.007, 3.583, 24.164], [0.036, 3.599, 20.909], [3.104, 1.791, 16.401], [3.105, 1.793, 18.346], [4.659, 0.898, 19.011], [4.691, 0.913, 15.749], [3.105, 1.788, 21.622], [3.102, 1.788, 23.585], [4.657, 0.889, 24.154], [4.653, 0.859, 20.963], [1.555, 4.481, 16.427], [1.52, 4.459, 18.375], [3.099, 3.582, 19.026], [3.103, 3.587, 15.732], [1.546, 4.476, 21.592], [1.581, 4.498, 23.492], [3.096, 3.587, 24.141], [3.069, 3.598, 20.976], [-0.001, 1.787, 26.717], [-0.002, 1.829, 28.618], [1.544, 0.901, 29.307], [1.513, 0.914, 26.057], [-1.556, 4.48, 26.726], [-1.52, 4.458, 28.679], [-0.001, 3.573, 29.305], [0.002, 3.545, 26.105], [3.103, 1.791, 26.699], [3.102, 1.791, 28.642], [4.658, 0.901, 29.312], [4.691, 0.91, 26.05], [1.554, 4.481, 26.735], [1.518, 4.459, 28.684], [3.102, 3.58, 29.322], [3.098, 3.589, 26.028]]}, "run_times": ["r²SCAN+rVV10 relaxation of a strained layer in VASP, 2 runs (32 atoms): 836 to 926 s each on 16 vCPUs (AMD EPYC).", "r²SCAN and HSE06 levels of a strained layer in VASP, 2 runs (32 atoms): 957 to 1,508 s each on 16 vCPUs (AMD EPYC, Intel Xeon).", "r²SCAN levels of a strained layer, without and with spin–orbit coupling, in VASP, 2 runs (32 atoms): 460 to 513 s each on 16 vCPUs (AMD EPYC, Intel Xeon).", "r²SCAN relaxation of the superlattice in VASP, 2 runs (96 atoms): 1,017 to 1,191 s each on 60 vCPUs (AMD EPYC)."]}